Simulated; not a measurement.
{"formula": "InAs", "space_group": "F-43m", "property": "the electronic permittivity and Born charges in a chosen functional, on the same structure", "method": {"name": "the electrons' response, starting from the crystal as relaxed in r²SCAN+rVV10", "program": "our DFT code", "settings": {"functional": "r2scan"}, "as_run": ["Our DFT code calculated the response to a field by perturbation theory in r²SCAN, on the structure from r²SCAN+rVV10."], "in_general": "Perturbation theory in the chosen functional, with no U, gives the electrons' response to a uniform field, with local fields and exchange and correlation. The structure and magnetic order stay the ground state's, so a difference between functionals is the electrons' alone. Against about 20 crystals' measurements, the mean permittivity in PBEsol was typically 10% high, in r²SCAN 4% high and in HSE06 2% off, more at narrow gaps. Our DFT code, or in a repeat VASP, gives the permittivity and the Born charges, and our own scripts impose the crystal's symmetry and the charges' sum rule, and take square roots for the indices."}, "notes": ["Our DFT code calculated the response to a field by perturbation theory in r²SCAN, on the structure from r²SCAN+rVV10."], "values": {"electronic_permittivity_in_r²SCAN": null, "refractive_index_in_r²SCAN": null, "birefringence_in_r²SCAN": null}, "structure": {"cell": {"a": 6.083}, "sites": [["In", "4a", 0, 0, 0], ["As", "4c", 0.25, 0.25, 0.25]], "relaxed_in": "r²SCAN+rVV10", "starting_structure": "a measured one from the Crystallography Open Database"}, "notes_on_the_results": {"notes": ["This tool's values are printed only as calculated, and are too unsure to count as results. In r²SCAN the least direct gap is under 0.3 eV, which is the limit that we set for relying on the response to a field.", "Electronic permittivity ε∞, with the ions held: 13.80. Well below the gap and above the vibrations, the mean gives a refractive index of 3.715.", "Born charges in e, as means over directions: In +2.59, As −2.59."]}, "run_times": {"this_calculation": ["Our DFT code, r²SCAN single point (2 atoms, 9×9×9 k-mesh): 1 s on 4 vCPUs (Intel Xeon).", "Our DFT code, r²SCAN DFPT permittivity and Born charges with their ground state (2 atoms, 9×9×9 k-mesh, 12×12×12 non-uniform k-mesh for the field's response in a reduced basis): 43 s on 4 vCPUs (Intel Xeon).", "Together these used 2.9 vCPU-minutes."]}}